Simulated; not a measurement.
{"material": "amorphous SiO₂/largely crystalline HfO₂ with an oxide layer of 50% Mg and 50% U", "family": "dipole layers between amorphous silica and largely crystalline hafnia", "design": {"dopant": "U", "codopant": "Mg", "share": 50}, "added_cations_1e14_per_cm2": {"Mg": 3.63, "U": 3.63}, "method": "Learned potentials made this structure. NEP89 quenched the two films, and PET-MAD relaxed them, and then, with every mass set to 25 u, melted the middle of the stack at 5000 K, held it at 3200 K for 4.5 ps, cooled it to 1400 K in 9 ps and then to 100 K, and relaxed it. r²SCAN at 500 eV (PAW, Γ point, dipole correction) then relaxed it for up to 12 steps, towards 0.12 eV/Å. Atoms tagged 0 stayed where the potentials put them, and those tagged 2 moved as one body. The undoped stacks' and crystalline oxides' values were calculated beforehand in the DFT code, with the same PAW files. A threshold shift is the vacuum step of a blank, which is the same stack with a layer of HfO₂, less this stack's.", "check_against_measurements": "This method missed its check: for six elements, differences between mean shifts were 0.32 V off, where 0.25 was allowed and predicting no change gives 0.44. That supports a large change's direction, and not its size. The other quantities are unchecked. No measured shift was compared for U.", "limits": "There is no silicon channel, gate metal or fixed charge, and the layer was put at the interface by hand. The potentials have no explicit long-range electrostatics. PET-MAD's energies favour large dipoles more than r²SCAN's do, so it probably exaggerates differences between layers. The slab's free faces can set its gap. The melt's height is fixed by an assumed volume for each oxide, which the added thickness mostly repeats.", "note": "This is one small glass. Its step scatters from glass to glass by 0.6 to 1.2 V, depending on the layer, so only the mean of many is a prediction. A state's shares are as the DFT code divides it among the atoms, and another division would give other shares.", "zero_of_the_shifts": "The blank only adds HfO₂ to HfO₂, which should shift nothing, yet its vacuum step lies 0.26 ± 0.05 V from that of the stack with no layer, for an unknown cause. So the zero of these shifts is unsure by about that much, and those from the blank were mostly more negative than the measured ones.", "threshold_shift_of_all_cells_V": {"mean": -0.366, "standard_error": 0.068, "cells": 126, "mean_from_the_stack_with_no_layer": -0.092}, "r2SCAN": {"vacuum_step_hafnia_less_silica_eV": -0.626, "slab_gap_eV": 1.28, "highest_filled_state_shares": {"O": 0.92, "Si": 0.02, "Hf": 0.02, "U": 0.04, "Mg": 0.0}, "lowest_empty_state_shares": {"O": 0.12, "Si": 0.0, "Hf": 0.0, "U": 0.88, "Mg": 0.0}, "threshold_shift_V": -0.372, "largest_force_left_eV_per_angstrom": 0.113, "dopants": {"Mg": {"effective_coordination_number": 4.03, "oxygen_bond_angstrom": 2.027, "share_of_its_oxygens_on_Si": 0.39, "share_of_its_oxygens_on_Hf": 0.5}, "U": {"effective_coordination_number": 4.64, "oxygen_bond_angstrom": 2.031, "share_of_its_oxygens_on_Si": 0.25, "share_of_its_oxygens_on_Hf": 0.55}}, "Si_O_Si_bridges": 41, "oxygens_on_one_Si": 14, "O_O_bonds": 0}, "structure_from_the_learned_potentials": {"cell_angstrom": [10.5, 10.5, 29.0], "elements": "O O Si Si Si Si O Si O O O Si O O O O O O O O Si Si Si Si O O O O O O O Si O O O O O O Si O Si O O O Si Si Si Si O O Si Si Si O O O Si O O O O O O Si Si Si O O O O O O Hf O O O Hf O Hf O O Hf Hf O Hf O O O O Hf O Hf Hf O O O O O O O O O O O O O O O O Hf O O Hf Hf O Hf O O O O Hf Hf Hf O Hf Hf Hf Hf O O O O O O Hf O O O O Hf Hf O O Hf U O O O O U O O Mg O O O U Mg U O O Mg O O O O Mg O", "tags": "010000111110011101010010010000100010011011011011111011111011000100110000112111222221222122211122112221212111111212222112121212211211222112112121111111111111111111111111", "positions_angstrom": [[1.488, 1.186, 6.805], [3.472, 1.411, 9.832], [5.208, 3.607, 6.149], [2.001, 6.512, 8.37], [0.108, 1.765, 7.5], [2.524, 10.424, 6.579], [10.359, 0.895, 11.709], [7.141, 1.584, 11.382], [0.513, 3.515, 11.373], [3.466, 0.432, 12.292], [5.565, 2.009, 11.273], [10.142, 4.735, 7.8], [2.964, 9.984, 8.098], [9.491, 9.29, 10.441], [4.714, 9.711, 10.165], [7.214, 0.898, 12.797], [0.076, 7.246, 5.006], [10.293, 6.832, 12.68], [6.92, 10.474, 6.018], [5.498, 9.001, 12.727], [5.449, 0.636, 6.352], [6.545, 5.991, 6.291], [3.101, 4.116, 13.012], [3.738, 6.014, 6.014], [5.057, 3.62, 7.766], [6.749, 4.109, 9.832], [7.717, 6.801, 5.535], [5.443, 2.107, 5.672], [2.614, 6.814, 5.182], [1.752, 9.341, 5.648], [2.438, 6.839, 9.892], [5.653, 4.68, 8.829], [9.348, 0.839, 6.99], [1.266, 7.563, 7.374], [4.792, 7.236, 11.008], [9.539, 5.99, 6.979], [3.376, 6.123, 7.599], [2.869, 8.866, 13.91], [9.095, 5.86, 12.972], [9.103, 8.836, 6.121], [2.286, 10.138, 13.085], [0.358, 1.762, 9.05], [10.342, 3.314, 7.019], [7.443, 0.147, 18.236], [8.243, 4.256, 10.409], [9.23, 7.217, 5.935], [4.019, 1.655, 11.395], [5.512, 8.663, 11.175], [4.384, 5.01, 9.804], [9.205, 4.446, 9.125], [10.139, 9.789, 11.842], [4.172, 0.146, 8.977], [3.679, 6.145, 10.723], [8.249, 2.832, 11.303], [8.418, 5.382, 11.538], [1.442, 0.79, 13.888], [1.655, 1.187, 15.534], [7.96, 9.428, 8.215], [1.193, 9.286, 12.162], [7.528, 0.613, 10.155], [6.523, 4.466, 5.723], [3.907, 4.44, 5.586], [3.986, 0.092, 5.832], [8.011, 9.595, 9.821], [1.427, 7.761, 5.757], [8.323, 10.082, 6.788], [3.128, 2.964, 11.76], [3.133, 5.524, 12.13], [5.176, 6.732, 5.824], [1.083, 5.178, 8.41], [6.45, 5.825, 7.942], [5.37, 0.556, 7.971], [7.395, 1.584, 19.85], [5.797, 8.114, 19.446], [7.538, 4.398, 22.172], [9.2, 4.937, 16.5], [5.644, 0.006, 17.154], [7.328, 5.914, 18.269], [7.539, 8.179, 23.551], [0.544, 6.932, 21.97], [4.039, 4.404, 22.182], [5.789, 5.515, 22.455], [4.037, 8.182, 23.557], [0.347, 0.174, 18.552], [5.789, 0.271, 22.464], [0.539, 4.403, 22.181], [9.288, 1.633, 23.944], [5.705, 2.91, 20.138], [2.288, 1.638, 23.951], [4.038, 2.934, 23.575], [5.789, 1.635, 23.941], [0.6, 7.054, 19.547], [7.479, 7.115, 19.884], [7.764, 3.285, 18.81], [2.289, 9.33, 23.988], [2.289, 4.083, 23.994], [9.632, 4.466, 13.739], [4.202, 3.163, 18.122], [9.285, 4.078, 23.993], [0.542, 9.657, 22.171], [4.031, 1.685, 21.988], [2.464, 8.155, 19.254], [2.287, 6.888, 23.935], [6.457, 9.74, 15.248], [7.537, 1.68, 21.986], [9.122, 8.335, 19.563], [0.781, 5.641, 18.15], [5.908, 5.676, 20.39], [2.468, 2.957, 20.085], [4.882, 8.604, 14.673], [9.145, 10.432, 16.013], [4.027, 6.933, 21.971], [0.702, 1.647, 19.875], [0.541, 8.18, 23.556], [5.791, 9.326, 23.983], [2.289, 0.276, 22.469], [7.539, 9.653, 22.165], [2.322, 0.481, 20.388], [8.174, 7.844, 16.628], [4.037, 9.657, 22.171], [4.064, 1.662, 19.856], [0.539, 2.933, 23.576], [5.907, 4.344, 18.762], [9.29, 6.883, 23.923], [2.387, 4.395, 18.719], [9.289, 5.514, 22.455], [2.288, 5.52, 22.46], [4.084, 7.141, 19.835], [5.768, 0.454, 20.406], [5.792, 4.08, 23.994], [4.126, 5.649, 18.54], [6.104, 4.49, 16.498], [5.787, 6.886, 23.922], [0.54, 1.685, 21.989], [7.539, 2.931, 23.572], [0.446, 3.21, 18.635], [9.261, 0.942, 20.372], [9.288, 9.324, 23.981], [2.206, 5.777, 20.317], [8.08, 10.464, 14.303], [9.29, 0.27, 22.464], [4.226, 9.173, 16.448], [7.537, 6.927, 21.967], [4.429, 3.176, 15.999], [10.284, 2.648, 12.865], [1.058, 6.386, 15.22], [5.749, 1.711, 16.26], [0.339, 8.157, 17.737], [2.56, 4.31, 16.531], [0.68, 4.609, 15.799], [9.344, 5.794, 20.212], [4.292, 3.917, 14.047], [9.362, 4.467, 18.599], [5.592, 6.921, 15.325], [4.058, 0.4, 18.294], [7.962, 6.314, 14.054], [7.349, 6.126, 16.095], [1.654, 2.568, 10.087], [9.408, 9.503, 17.755], [6.997, 8.56, 10.535], [3.15, 1.741, 15.573], [2.536, 9.605, 17.786], [0.633, 2.506, 15.744], [9.21, 1.76, 14.119], [1.679, 3.926, 13.747], [1.46, 10.354, 16.331], [1.232, 7.563, 13.622], [9.243, 9.407, 13.13]]}, "structure_after_r2SCAN": {"cell_angstrom": [10.5, 10.5, 29.0], "elements": "O O Si Si Si Si O Si O O O Si O O O O O O O O Si Si Si Si O O O O O O O Si O O O O O O Si O Si O O O Si Si Si Si O O Si Si Si O O O Si O O O O O O Si Si Si O O O O O O Hf O O O Hf O Hf O O Hf Hf O Hf O O O O Hf O Hf Hf O O O O O O O O O O O O O O O O Hf O O Hf Hf O Hf O O O O Hf Hf Hf O Hf Hf Hf Hf O O O O O O Hf O O O O Hf Hf O O Hf U O O O O U O O Mg O O O U Mg U O O Mg O O O O Mg O", "tags": "010000111110011101010010010000100010011011011011111011111011000100110000112111222221222122211122112221212111111212222112121212211211222112112121111111111111111111111111", "positions_angstrom": [[1.488, 1.186, 6.805], [3.474, 1.412, 9.838], [5.208, 3.607, 6.149], [2.001, 6.512, 8.37], [0.108, 1.765, 7.5], [2.524, 10.424, 6.579], [10.758, 1.122, 11.57], [7.242, 1.703, 11.326], [0.663, 3.68, 11.34], [3.705, 0.56, 12.286], [5.679, 2.111, 11.09], [10.142, 4.735, 7.8], [2.964, 9.984, 8.098], [9.686, 9.489, 10.329], [4.794, 9.734, 10.138], [7.215, 1.034, 12.754], [0.076, 7.246, 5.006], [10.514, 7.023, 12.391], [6.92, 10.474, 6.018], [5.593, 9.009, 12.671], [5.449, 0.636, 6.352], [6.545, 5.991, 6.291], [3.306, 4.263, 12.932], [3.738, 6.014, 6.014], [5.057, 3.62, 7.766], [6.766, 4.189, 9.861], [7.717, 6.801, 5.535], [5.443, 2.107, 5.672], [2.614, 6.814, 5.182], [1.752, 9.341, 5.648], [2.491, 6.905, 9.866], [5.653, 4.68, 8.829], [9.348, 0.839, 6.99], [1.266, 7.563, 7.374], [4.96, 7.275, 10.832], [9.539, 5.99, 6.979], [3.376, 6.123, 7.599], [3.04, 8.993, 13.84], [9.306, 6.095, 12.767], [9.103, 8.836, 6.121], [2.484, 10.271, 13.016], [0.276, 1.72, 9.042], [10.342, 3.314, 7.019], [7.907, 0.496, 18.023], [8.272, 4.351, 10.391], [9.23, 7.217, 5.935], [4.148, 1.778, 11.328], [5.644, 8.706, 11.114], [4.385, 5.022, 9.786], [9.203, 4.446, 9.095], [10.389, 10.022, 11.692], [4.172, 0.146, 8.977], [3.773, 6.237, 10.647], [8.35, 2.954, 11.311], [8.519, 5.543, 11.43], [1.654, 0.973, 13.758], [1.903, 1.44, 15.364], [7.96, 9.428, 8.215], [1.424, 9.449, 12.026], [7.694, 0.728, 10.127], [6.523, 4.466, 5.723], [3.907, 4.44, 5.586], [3.986, 0.092, 5.832], [8.151, 9.701, 9.798], [1.427, 7.761, 5.757], [8.323, 10.082, 6.788], [3.277, 3.083, 11.728], [3.258, 5.721, 12.115], [5.176, 6.732, 5.824], [1.083, 5.178, 8.41], [6.45, 5.825, 7.942], [5.37, 0.556, 7.971], [7.792, 2.03, 19.576], [6.186, 8.612, 19.009], [7.926, 4.898, 21.887], [9.525, 5.265, 16.308], [5.964, 0.155, 17.149], [7.696, 6.322, 18.015], [7.927, 8.679, 23.266], [0.932, 7.432, 21.685], [4.427, 4.904, 21.897], [6.177, 6.015, 22.17], [4.425, 8.682, 23.272], [0.768, 0.576, 18.356], [6.177, 0.771, 22.179], [0.927, 4.903, 21.896], [9.676, 2.133, 23.659], [6.082, 3.383, 19.904], [2.676, 2.138, 23.666], [4.426, 3.434, 23.29], [6.177, 2.135, 23.657], [0.984, 7.483, 19.329], [7.855, 7.589, 19.604], [8.14, 3.717, 18.55], [2.677, 9.83, 23.703], [2.676, 4.583, 23.71], [9.793, 4.722, 13.599], [4.57, 3.568, 17.892], [9.673, 4.578, 23.708], [0.929, 10.157, 21.887], [4.419, 2.185, 21.703], [2.823, 8.593, 19.1], [2.675, 7.388, 23.65], [6.654, 9.931, 15.173], [7.925, 2.18, 21.701], [9.509, 8.789, 19.333], [1.181, 6.058, 17.88], [6.269, 6.207, 20.095], [2.815, 3.431, 19.828], [5.06, 8.813, 14.645], [9.48, 10.753, 15.763], [4.415, 7.433, 21.686], [1.084, 2.115, 19.596], [0.928, 8.68, 23.271], [6.179, 9.826, 23.698], [2.677, 0.776, 22.184], [7.927, 10.153, 21.88], [2.696, 0.965, 20.108], [8.538, 8.169, 16.376], [4.425, 10.158, 21.887], [4.431, 2.121, 19.596], [0.926, 3.433, 23.291], [6.273, 4.771, 18.518], [9.678, 7.383, 23.638], [2.802, 4.854, 18.48], [9.677, 6.014, 22.17], [2.676, 6.02, 22.175], [4.487, 7.599, 19.544], [6.146, 0.907, 20.072], [6.18, 4.58, 23.709], [4.506, 6.092, 18.252], [6.47, 4.788, 16.286], [6.175, 7.386, 23.637], [0.928, 2.185, 21.704], [7.926, 3.431, 23.287], [0.833, 3.638, 18.238], [9.656, 1.453, 20.091], [9.675, 9.824, 23.696], [2.6, 6.227, 20.039], [8.243, 10.669, 14.19], [9.678, 0.77, 22.18], [4.477, 9.383, 16.446], [7.925, 7.427, 21.683], [4.806, 3.325, 15.824], [10.479, 2.882, 12.864], [1.343, 6.534, 14.932], [6.092, 1.872, 16.168], [0.725, 8.542, 17.532], [2.89, 4.588, 16.292], [0.991, 4.859, 15.766], [9.71, 6.254, 19.926], [4.566, 4.088, 13.89], [9.712, 4.889, 18.409], [5.876, 7.158, 15.232], [4.358, 0.807, 18.077], [8.225, 6.691, 13.838], [7.694, 6.441, 15.869], [1.532, 2.224, 10.258], [9.819, 9.915, 17.514], [7.17, 8.68, 10.574], [3.405, 1.997, 15.427], [2.822, 10.015, 17.657], [0.831, 2.701, 15.518], [9.236, 2.041, 13.957], [1.887, 4.11, 13.673], [1.712, 10.606, 16.168], [1.601, 7.557, 13.248], [9.438, 9.728, 12.957]]}, "run_times": ["melt and quench of 2 cells with the learned potential PET-MAD, 64 runs (168 atoms): 2,465 to 4,937 s each on 4 vCPUs (AMD EPYC, Intel Xeon).", "r²SCAN relaxation, 128 runs (168 atoms): 427 to 2,432 s each on 16 vCPUs (AMD EPYC, Intel Xeon).", "HSE06 single point, 4 runs (168 atoms): 837 to 1,033 s each on 16 vCPUs (AMD EPYC)."]}